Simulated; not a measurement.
{"title": "Selective deposition: binding and first reactions of SiMe₃(NEt₂) [(diethylamino)trimethylsilane] on bare Mo(110)", "notation": "A star marks what is bound to the surface. Me is methyl and NEt₂ is diethylamido.", "series": [{"series": "Selective deposition: SiMe₃(NEt₂) [(diethylamino)trimethylsilane] on each surface", "what_changes": "the surface"}, {"series": "Selective deposition: each inhibitor on bare Mo(110)", "what_changes": "the inhibitor"}], "method": {"slab": "The slab was cut from the bulk crystal, with 4 atomic layers. The lowest 2 are held at the bulk's places. For this record DFT relaxed all but the 32 held atoms of the slab's 64 (Mo₆₄), in a periodic cell of 10.89 by 10.89 Å at 109° (1.12 nm²) that is 27.5 Å high.", "dft": "Plane-wave PAW DFT, with a cutoff of 510 eV (around which the plane waves fade out), a 3×3 mesh of k-points centred on Γ, Gaussian smearing of 0.2 eV and a dipole correction. Each gas is one molecule in a box, at the same cutoff. Structures were converged on r²SCAN+rVV10's own forces, to 0.03 eV/Å unless a doubt says otherwise, by our optimiser, in which a learned potential only chooses the next point. Each energy is then a single point with a search for lower electronic states, magnetic ones included. The values in optB88-vdW, rev-vdW-DF2 and RPBE are such single points on r²SCAN+rVV10's structures, and not those methods' own minima or saddles. RPBE has no dispersion term, so can put a state that dispersion binds, as it does a large adsorbed molecule, far too high.", "search_for_poses": "Poses of the whole molecule were proposed by the learned potential PET-MAD-S 1.6.0 and another learned potential, from 240 starts and by brief heating. DFT relaxed 6 of the lowest. The bound state is the lowest that stayed whole, of those and of the reactions' own starts, and a lower one may exist.", "search_for_reactions": "The sorts of reaction were chosen by rule, from the molecule's groups and the face's sites. Each was searched with the potential PET-MAD (PET-MAD-S 1.6, learned from r²SCAN without spin), with D3(BJ) added, from many docked starts at a few sites of each kind and from the lowest poses, by climbing from half-made bonds and by driving them. DFT followed the likeliest paths of the likeliest sorts, going by their tops and by how firmly their products are held. A product is its own path's, where one was joined, and a lower one may lie at another site. A saddle has a negative curvature in DFT, and was followed down on both sides. No barrier was searched for between the gas, the bound state and a path's own start. A lower path, or another reaction altogether, may exist.", "warnings": "The optimiser's points go through the program's interface for dynamics, which can warn of a trajectory's energy whenever the search jumps to an unrelated structure. A real change of electronic state at a given structure shows against its single point, and is then listed as a doubt.", "states": "All of these are r²SCAN+rVV10's, unless a key names another method. An atom's number is its place in the cell, and a bonded neighbour is any atom within about 1.3 times the sum of the covalent radii, which at a saddle can be a mere contact. Energies count from the surface before the step, with any arriving gas far away. An imaginary wavenumber is from DFT's curvature along a direction that the optimiser's model gave, so its size is a lower limit. Where a molecule has no bound empty level, its LUMO is a state of its box. A d band's centre is taken from 10 eV below the Fermi level to 5 eV above. The dipole is the whole cell's, and is positive where its positive end is on top. Lists of vibrations hold the other atoms still, and so can give a smaller imaginary one. Positions are those of the molecule and the atoms that hold it, with the vacuum along +z."}, "known_errors": ["This method's transition states missed our check against measurements: r²SCAN+rVV10 put 18 of 19, mostly of small molecules on silicon and metals, lower against the gas than experiments do, and was off by 0.38 eV on average (76% of their mean size, or 3.7 decades in a rate at 250 °C), and rev-vdW-DF2 by 0.30 eV (59%). A second check judged r²SCAN+rVV10's mean errors by pass marks that we fixed beforehand. Its measurements are mostly of small molecules, and its desorptions mostly of weakly bound ones, near 200 K. The 55 free-energy barriers to desorption from metals were 22% off, mostly too high, which passes, but is no better than guessing one value for all (rev-vdW-DF2 was 30% off, mostly too low, and misses). Without Au and Ag r²SCAN+rVV10's error is 32%, which would miss. The 31 on bare oxides and graphite were 18% off, which passes (rev-vdW-DF2 was 29% off, and misses). The 20 prefactors of desorption were 1.5 decades off, mostly too high, which only just passes, but is no better than guessing one value for all. The 16 free-energy barriers to a first reaction on metals were 26% off, mostly too low, which misses (rev-vdW-DF2 was 26% off, mostly too low, and misses). The 14 free-energy barriers to a layer's decomposition on metals were 51% off, mostly too high, which misses, and is no better than guessing one value for all (rev-vdW-DF2 was 50% off, and misses). The worst was four times too high, in a perfect layer that left its fragments no free site, and 3 more layers gave no value. The 10 chances that a precursor reacts at a collision were 4.2 decades off, too high in 8, which misses, and is no better than guessing one value for all (rev-vdW-DF2 was 4.0 decades off, too high in 8, and misses). About half of those references are our estimates from the dose that saturates a face, whereas the calculation is for its best site. The 12 chances that H₂ or CH₄ reacts at a collision with a metal were 1.6 decades off, too high in 12, which passes (rev-vdW-DF2 was 1.0 decades off, too high in 10, and passes). The 43 full layers' densities were 27% off, which misses. On metals the outcome was right for 42 of 43 molecules that react on heating, and 18 of 27 that leave whole, which misses. Another 5 of its slowest cases hadn't ended. No rate was checked for a precursor of Mo, Ru or Hf, on a native oxide, or for any precursor on a layer.", "In r²SCAN+rVV10, 39 bound states moved by 0.02 eV on average (1% of the binding), and by 0.2 eV at most. The tops of 34 fastest reactions moved by 0.11 eV (11% of the barrier): four were lower by 0.1 to 0.5 eV, and three were higher, the worst by 0.8 and 1.2 eV. Once a slower reaction's top fell by 0.5 eV, which made it the fastest. Both searches share their potentials and their rules for sites, so they can miss the same path.", "Outside the rates, energies are electronic ones, extrapolated to no smearing, with no zero-point, thermal or entropy terms and no spin–orbit coupling. They hold for this slab and coverage, and the slab's size wasn't varied for this case.", "The face is one ideal slab, without steps, defects or impurities other than any that its description names, and it carries one such molecule in each cell.", "These are calculated steps on ideal slabs, and no forecast of whether or where a film grows, even where the methods agree. A rule that we built on such steps called 22 of 50 published cases of selective deposition rightly (44%), where always saying “no selectivity” gets 25."], "binding": {"value": {"quantity": "adsorption energy, which is negative where it binds. With its sign turned it's the barrier to desorption, if none lies in the way of adsorption", "eV": {"r²SCAN+rVV10": -1.18, "optB88-vdW": -1.03, "rev-vdW-DF2": -0.95, "RPBE": 0.94}, "agreement": "The slab's 3 methods with dispersion agree on the sign, and span 0.23 eV, or 19% of r²SCAN+rVV10's value. RPBE, without dispersion, has the opposite sign to r²SCAN+rVV10."}, "relaxed_poses_above_the_lowest_in_r²SCAN+rVV10_eV": "0.00, 0.00, 0.04, 0.04, 0.05, 0.19. These are the relaxations' own energies, before any search for a lower magnetic state.", "held_by": "1 bond between its N and the face's Mo", "shortest_distances_Å": {"its N to the face's Mo": 2.62}, "its_most_stretched_bond": "Si–N, by 5%", "states": {"the surface alone": {"bonded_neighbours_Å": {"Mo49": "10 Mo at 2.65 to 3.15", "Mo50": "10 Mo at 2.65 to 3.15"}, "bader_charges_e": {"Mo49": -0.07, "Mo50": -0.07}, "work_function_eV": 4.74, "d_band_centres_from_the_fermi_level_eV": {"Mo49": -0.34, "Mo50": -0.34}, "dipole_e_Å": 0.08}, "the free molecule": {"bonded_neighbours_Å": {"Si65": "N80 1.73, C74 1.87, C70 1.87, C66 1.88", "N80": "C81 1.45, C79 1.46, Si65 1.73", "H89": "C81 1.10"}, "bader_charges_e": {"Si65": 3.02, "N80": -1.53, "H89": -0.02}, "homo_lumo_gap_eV": {"r²SCAN+rVV10": 4.64}}, "the bound molecule": {"bonded_neighbours_Å": {"Mo49": "N80 2.62, 10 Mo at 2.71 to 3.20", "Mo50": "H89 2.17, 10 Mo at 2.65 to 3.16", "Si65": "N80 1.81, C74 1.86, C70 1.87, C66 1.88", "N80": "C79 1.49, C81 1.49, Si65 1.81, Mo49 2.62", "H89": "C81 1.12, Mo50 2.17"}, "bader_charges_e": {"Mo49": 0.12, "Mo50": 0.0, "Si65": 2.98, "N80": -1.43, "H89": -0.05, "sum over the atoms from the gas": -0.13}, "work_function_eV": 3.29, "dipole_e_Å": 0.96}}, "vibrations": {"method": "r²SCAN+rVV10, harmonic, with imaginary wavenumbers written as negative", "moving_atoms": "C7H19NSi", "zero_point_energy_less_the_reactants_eV": -0.05, "wavenumbers_per_cm": [3124, 3115, 3111, 3100, 3093, 3092, 3084, 3062, 3047, 3035, 3030, 3019, 2991, 2985, 2931, 2920, 2885, 2773, 2637, 1495, 1487, 1484, 1482, 1469, 1458, 1450, 1445, 1436, 1431, 1419, 1416, 1391, 1368, 1357, 1319, 1280, 1278, 1270, 1253, 1247, 1187, 1115, 1096, 1082, 1056, 1038, 900, 881, 847, 837, 825, 821, 767, 754, 736, 708, 687, 671, 642, 553, 530, 409, 363, 343, 306, 272, 259, 247, 239, 236, 211, 204, 176, 174, 153, 141, 125, 111, 93, 82, 72, 47, 43, 23]}, "positions_Å": "Mo49 3.63 5.11 12.70; Mo50 2.71 7.71 12.60; Si65 4.53 4.72 16.31; C66 3.99 4.68 18.11; H67 3.10 4.08 18.29; H68 3.81 5.67 18.53; H69 4.81 4.23 18.68; C70 4.93 2.95 15.83; H71 4.29 2.56 15.03; H72 5.97 2.87 15.50; H73 4.79 2.27 16.68; C74 6.02 5.81 16.18; H75 6.30 6.06 15.15; H76 6.88 5.29 16.61; H77 5.91 6.76 16.72; C78 1.72 3.39 15.73; C79 1.86 4.89 15.63; N80 3.21 5.41 15.27; C81 3.16 6.90 15.33; C82 2.90 7.60 16.65; H83 0.66 3.13 15.78; H84 2.16 2.87 14.86; H85 2.22 2.97 16.61; H86 1.14 5.29 14.88; H87 1.53 5.33 16.58; H88 4.09 7.28 14.91; H89 2.30 7.20 14.67; H90 1.98 7.27 17.14; H91 3.73 7.49 17.35; H92 2.79 8.67 16.44"}, "reactions": [{"sort": "scission of one of its C–H bonds", "equation": "SiMe₃(NEt₂) → C₇H₁₈NSi* + H*, by C–H scission", "reacting_bonds": {"where_the_path's_search_began": "at a C bonded to one C, two H and one N, over one Mo atom", "bonds_to_break": ["C81–H89"], "pairs_that_the_search_drew_together": ["H89–Mo50", "C81–Mo50"]}, "outcome": "One saddle was found on the path.", "values": [{"quantity": "barrier, from the bound molecule to the highest saddle", "eV": {"r²SCAN+rVV10": 0.43, "optB88-vdW": 0.47, "rev-vdW-DF2": 0.39, "RPBE": 0.52}, "agreement": "The slab's 3 methods with dispersion span 0.08 eV, or 19% of r²SCAN+rVV10's value."}, {"quantity": "energy of the highest saddle, from the reactants apart", "eV": {"r²SCAN+rVV10": -0.74, "optB88-vdW": -0.56, "rev-vdW-DF2": -0.56, "RPBE": 1.46}, "agreement": "The slab's 3 methods with dispersion agree on the sign, and span 0.18 eV, or 24% of r²SCAN+rVV10's value. RPBE, without dispersion, has the opposite sign to r²SCAN+rVV10."}, {"quantity": "reaction energy with all the products on the surface, from the reactants apart", "eV": {"r²SCAN+rVV10": -1.85, "optB88-vdW": -1.53, "rev-vdW-DF2": -1.54, "RPBE": 0.69}, "agreement": "The slab's 3 methods with dispersion agree on the sign, and span 0.32 eV, or 17% of r²SCAN+rVV10's value. RPBE, without dispersion, has the opposite sign to r²SCAN+rVV10."}], "states": [{"state": "the path's start", "is": "a minimum", "energy_eV": -1.18, "lengths_Å": {"C81–H89": 1.13, "H89–Mo50": 2.14, "C81–Mo50": 2.79}, "bonded_neighbours_Å": {"Mo50": "H89 2.14, 10 Mo at 2.65 to 3.16", "C81": "H88 1.10, H89 1.13, N80 1.49, C82 1.53", "H89": "C81 1.13, Mo50 2.14"}, "bader_charges_e": {"Mo50": 0.02, "C81": 0.28, "H89": -0.05, "sum over the atoms from the gas": -0.14}, "work_function_eV": 3.33, "dipole_e_Å": 0.94, "other_bonds_since_the_reactants": "Mo49–N80 formed"}, {"state": "the saddle", "is": "a saddle", "energy_eV": -0.74, "lengths_Å": {"C81–H89": 1.5, "H89–Mo50": 1.83, "C81–Mo50": 2.39}, "imaginary_wavenumber_per_cm": 1085, "bonded_neighbours_Å": {"Mo50": "H89 1.83, C81 2.39, 10 Mo at 2.67 to 3.19", "C81": "H88 1.10, N80 1.49, C82 1.52, Mo50 2.39", "H89": "Mo50 1.83"}, "bader_charges_e": {"Mo50": 0.21, "C81": 0.09, "H89": -0.19, "sum over the atoms from the gas": -0.46}, "work_function_eV": 3.38, "dipole_e_Å": 0.91, "other_bonds_since_the_reactants": "Mo49–N80 formed"}, {"state": "the path's end", "is": "a minimum", "energy_eV": -1.85, "lengths_Å": {"C81–H89": 2.8, "H89–Mo50": 1.98, "C81–Mo50": 2.32}, "bonded_neighbours_Å": {"Mo50": "H89 1.98, C81 2.32, 10 Mo at 2.65 to 3.17", "C81": "H88 1.13, N80 1.53, C82 1.54, Mo50 2.32, Mo54 2.60", "H89": "Mo62 1.88, Mo50 1.98, Mo61 2.05"}, "bader_charges_e": {"Mo50": 0.35, "C81": -0.07, "H89": -0.5, "sum over the atoms from the gas": -1.04}, "work_function_eV": 3.39, "dipole_e_Å": 0.9, "other_bonds_since_the_reactants": "Mo49–N80, Mo54–C81, Mo54–H88, Mo61–H89 and Mo62–H89 formed"}], "vibrations_at_its_top": {"method": "r²SCAN+rVV10, harmonic, with imaginary wavenumbers written as negative", "moving_atoms": "C7H19MoNSi", "zero_point_energy_less_the_reactants_eV": -0.21, "wavenumbers_per_cm": [3118, 3107, 3097, 3095, 3086, 3086, 3064, 3060, 3054, 3046, 3021, 3003, 2996, 2983, 2981, 2958, 2842, 2751, 1670, 1495, 1481, 1473, 1465, 1456, 1451, 1445, 1436, 1431, 1426, 1418, 1386, 1368, 1355, 1320, 1279, 1270, 1264, 1251, 1161, 1119, 1096, 1073, 1056, 1046, 913, 885, 848, 844, 841, 835, 771, 762, 756, 750, 692, 683, 674, 645, 571, 546, 443, 417, 335, 308, 290, 280, 256, 247, 239, 233, 214, 210, 202, 186, 166, 159, 151, 141, 130, 125, 120, 97, 73, 56, 49, 28, -1092]}, "positions_Å": {"the saddle": "Mo49 3.66 5.11 12.74; Mo50 2.70 7.66 12.65; Si65 4.44 5.39 16.32; C66 3.73 5.32 18.06; H67 3.08 4.46 18.24; H68 3.20 6.22 18.34; H69 4.58 5.22 18.74; C70 5.41 3.82 16.04; H71 4.82 2.98 15.65; H72 6.24 3.97 15.35; H73 5.83 3.50 17.00; C74 5.58 6.85 16.26; H75 6.00 7.03 15.26; H76 6.44 6.63 16.91; H77 5.13 7.78 16.61; C78 2.02 3.35 15.71; C79 1.86 4.84 15.55; N80 3.07 5.60 15.12; C81 2.73 7.03 14.96; C82 1.87 7.71 16.01; H83 1.03 2.89 15.80; H84 2.54 2.90 14.84; H85 2.61 3.08 16.58; H86 1.04 5.05 14.82; H87 1.47 5.27 16.48; H88 3.66 7.59 14.86; H89 1.62 6.94 13.94; H90 0.83 7.38 15.99; H91 2.26 7.58 17.02; H92 1.86 8.78 15.79", "the path's end": "Mo49 3.67 5.08 12.71; Mo50 2.76 7.69 12.68; Mo54 5.41 7.68 12.63; Mo61 0.91 5.13 12.58; Mo62 -0.04 7.73 12.58; Si65 4.99 4.83 16.03; C66 4.65 5.24 17.83; H67 3.68 4.90 18.20; H68 4.73 6.31 18.04; H69 5.41 4.73 18.43; C70 5.08 2.97 15.84; H71 4.36 2.56 15.12; H72 6.08 2.67 15.53; H73 4.86 2.47 16.79; C74 6.68 5.56 15.73; H75 7.19 5.33 14.78; H76 7.32 5.10 16.49; H77 6.74 6.65 15.86; C78 2.04 3.87 15.98; C79 2.37 5.31 15.66; N80 3.69 5.56 14.99; C81 3.86 7.03 14.61; C82 3.33 8.00 15.68; H83 0.99 3.82 16.28; H84 2.16 3.22 15.11; H85 2.64 3.46 16.79; H86 1.58 5.72 15.01; H87 2.32 5.90 16.58; H88 4.98 7.18 14.65; H89 1.24 6.85 13.63; H90 2.24 8.08 15.68; H91 3.65 7.71 16.69; H92 3.72 8.99 15.47"}}], "other_sorts_that_were_searched": [{"sort": "scission of its Si–NEt₂ bond", "equation": "SiMe₃(NEt₂) → SiMe₃* + NEt₂*", "outcome": "DFT followed it, but its top, its product or its rate was unsound, so its values are left out. As calculated it wasn't clearly faster than those that are given, though it might be."}], "rates": {"about": "Rates are by transition-state theory, from each named method's energies on r²SCAN+rVV10's structures, with a value for each temperature. The spread is the range of the methods' logarithms. rev-vdW-DF2 and optB88-vdW are close kin, so their agreement shows little. Gases are ideal, with their translation, rigid rotation, symmetry number and spin. Calculated vibrations are r²SCAN+rVV10's harmonic ones, of the whole molecule and of the surface's light atoms that it engages. A small imaginary one counts as real, and any under 50 cm⁻¹ is raised to that. Every site is taken to cover 0.2 nm², to match the calculated one, to ignore its neighbours and to trap each molecule that strikes it while it's empty. Desorption follows from that by detailed balance. “At once” marks a constant over kT/h, about 10¹³ s⁻¹, where this theory fails and no spread is given. A reaction's rate is how fast an unreacted site is converted for good, if that were its only reaction. A product can fall back until its by-product leaves, or until a further step uses it up, which is assumed to take a second. Only the time that a site spends unreacted is counted, so a rate can exceed that step's. An H atom that splits off an arriving molecule on a metal is assumed not to return. The rate includes the wait for a molecule, so it can't exceed the collisions, and methods that all reach that limit may still differ on the barrier. Tunnelling, other conformers and a weakly bound molecule's free gliding are left out, so the spread isn't the whole error. These are single steps on an ideal face, and not rates of growth.", "celsius": [150, 250, 350, 450], "gas_pressure_Pa": 10, "log10_collisions_with_a_site_per_second": [4.3, 4.3, 4.2, 4.2], "the_whole_molecule": {"vibrations": "calculated", "entropy_of_adsorption_J_per_mol_K_at_250_C_and_1_bar": -209, "desorption": {"log10_prefactor_per_second_at_250_C": 19.0, "arrhenius_activation_energy_eV_at_250_C": {"r²SCAN+rVV10": 1.16, "rev-vdW-DF2": 0.93, "optB88-vdW": 1.01}, "log10_rate_constant_per_second": {"r²SCAN+rVV10": [5.2, 7.9, 9.6, 10.9], "rev-vdW-DF2": [7.9, 10.0, 11.4, 12.4], "optB88-vdW": [6.9, 9.3, 10.8, 11.9], "spread": [2.7, 2.1, 1.8, 1.5]}}, "log10_share_of_sites_taken_if_it_did_not_react": {"r²SCAN+rVV10": [-0.9, -3.6, -5.4, -6.7], "rev-vdW-DF2": [-3.6, -5.7, -7.2, -8.2], "optB88-vdW": [-2.6, -5.0, -6.6, -7.7], "spread": [2.7, 2.1, 1.8, 1.5]}}, "reactions": [{"equation": "SiMe₃(NEt₂) → C₇H₁₈NSi* + H*, by C–H scission", "note": "By r²SCAN+rVV10 at 250 °C its H could return within a second, so its rate holds only if that H is carried off.", "vibrations": "calculated", "over_its_transition_state_from_the_bound_molecule": {"log10_prefactor_per_second_at_250_C": 12.7, "arrhenius_activation_energy_eV_at_250_C": {"r²SCAN+rVV10": 0.31, "rev-vdW-DF2": 0.26, "optB88-vdW": 0.34}, "log10_rate_constant_per_second": {"r²SCAN+rVV10": [9.1, 9.8, 10.3, 10.6], "rev-vdW-DF2": [9.6, 10.2, 10.6, 10.9], "optB88-vdW": [8.7, 9.5, 10.0, 10.4], "spread": [0.9, 0.7, 0.6, 0.5]}}, "log10_reverse_rate_constant_per_second": {"r²SCAN+rVV10": [0.4, 3.0, 4.7, 5.9], "rev-vdW-DF2": [1.9, 4.2, 5.7, 6.8], "optB88-vdW": [2.0, 4.3, 5.8, 6.9], "spread": [1.6, 1.3, 1.1, 1.0]}, "log10_chance_that_a_colliding_molecule_reacts_before_it_leaves": {"r²SCAN+rVV10": [0.0, 0.0, -0.1, -0.4], "rev-vdW-DF2": [0.0, -0.2, -0.9, -1.5], "optB88-vdW": [0.0, -0.2, -0.9, -1.5], "spread": [0.0, 0.2, 0.8, 1.1]}, "log10_rate_per_site_per_second": {"r²SCAN+rVV10": [4.3, 4.3, 4.2, 3.8], "rev-vdW-DF2": [4.3, 4.1, 3.3, 2.7], "optB88-vdW": [4.3, 4.1, 3.4, 2.7], "spread": [0.0, 0.2, 0.9, 1.1]}}]}, "run_times": ["placing of the adsorbate's starts, by geometry alone: 6 s on 4 vCPUs (AMD EPYC).", "relaxations with a learned potential, and not DFT, 2 runs (92 atoms): 1 to 21 s each on one shared H100.", "anneals by molecular dynamics, and relaxations with a learned potential, and not DFT, 3 runs (92 atoms): 17 to 68 s each on one shared H100.", "search for poses with the learned potential PET-MAD-S 1.6.0 and D3 (92 atoms): 1,960 s on 16 vCPUs (AMD EPYC).", "r²SCAN+rVV10 relaxation, with the learned potential PET-MAD choosing the steps, 10 runs (64 to 92 atoms): 118 to 587 s each on 16 vCPUs (AMD EPYC).", "r²SCAN+rVV10 single point, with a search for lower electronic states, 9 runs (64 to 92 atoms): 643 to 2,028 s each on 16 vCPUs (AMD EPYC, Intel Xeon).", "r²SCAN+rVV10 relaxation of a molecule in the DFT code, with the learned potential PET-MAD choosing the steps (28 atoms): 52 s on 8 vCPUs (AMD EPYC).", "r²SCAN+rVV10 single point of a molecule in the DFT code, with a search for lower electronic states (28 atoms): 53 s on 8 vCPUs (AMD EPYC).", "search for the step's paths with the learned potential PET-MAD and D3(BJ), 2 runs (92 atoms): 1,341 to 7,077 s each on 16 vCPUs (AMD EPYC, Intel Xeon).", "r²SCAN+rVV10 search for saddles and their ends in the DFT code, with the learned potential PET-MAD choosing the steps, 2 runs (92 atoms): 2,364 to 5,500 s each on 16 vCPUs (AMD EPYC).", "rev-vdW-DF2 single point of a molecule in the DFT code, with a search for lower electronic states (28 atoms): 42 s on 8 vCPUs (AMD EPYC).", "optB88-vdW single point of a molecule in the DFT code, with a search for lower electronic states (28 atoms): 127 s on 8 vCPUs (Intel Xeon).", "RPBE single point of a molecule in the DFT code, with a search for lower electronic states (28 atoms): 81 s on 8 vCPUs (Intel Xeon).", "rev-vdW-DF2 single point, with a search for lower electronic states, 4 runs (64 to 92 atoms): 342 to 682 s each on 16 vCPUs (AMD EPYC, Intel Xeon).", "optB88-vdW single point, with a search for lower electronic states, 4 runs (64 to 92 atoms): 237 to 544 s each on 16 vCPUs (AMD EPYC).", "RPBE single point, with a search for lower electronic states, 4 runs (64 to 92 atoms): 231 to 727 s each on 16 vCPUs (AMD EPYC, Intel Xeon).", "rev-vdW-DF2 single points on 3 structures in the DFT code, with a search for lower electronic states (92 atoms): 1,500 s on 16 vCPUs (AMD EPYC).", "optB88-vdW single points on 3 structures in the DFT code, with a search for lower electronic states (92 atoms): 2,510 s on 16 vCPUs (AMD EPYC).", "RPBE single points on 3 structures in the DFT code, with a search for lower electronic states (92 atoms): 1,371 s on 16 vCPUs (AMD EPYC).", "search for the lowest product with the learned potential PET-MAD and D3(BJ) (92 atoms): 380 s on 16 vCPUs (Intel Xeon).", "r²SCAN+rVV10 search near a path's top in the DFT code, with the learned potential PET-MAD choosing the steps (92 atoms): 2,378 s on 16 vCPUs (AMD EPYC).", "r²SCAN+rVV10 force constants by finite differences in the DFT code, 10 runs (64 to 92 atoms): 335 to 4,750 s each on 16 vCPUs (AMD EPYC, Intel Xeon).", "r²SCAN+rVV10 force constants by finite differences in the DFT code (28 atoms): 2,334 s on 8 vCPUs (AMD EPYC)."]}